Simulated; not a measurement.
{"formula": "C26H28CdN4O8", "space_group": "P-1", "property": "band gap under pressure", "method": {"name": "r²SCAN+rVV10, from cells of slightly less and more volume with the shape and atoms relaxed, at 0 K", "program": "dft", "known_error": "In our tests of r²SCAN on nine mostly stiff crystals without moments, the gap's dE/d ln V was on average 1.0 eV from the measured one and its dE/dP 7 meV per GPa, though a soft crystal's error per GPa can be many times that."}, "notes": ["Its molecules, chains or layers are only weakly bound to one another, so the modulus, and any slope per GPa, is rough.", "The remaining notes are on the crystal's structure and ground state.", "The gap in r²SCAN+rVV10 is typically 20 to 30% too narrow, by our tests."], "values": {"gap_slope_with_pressure_meV_per_GPa": -121, "gap_slope_with_log_volume_eV": 2.26, "least_direct_gap_slope_with_log_volume_eV": 2.33, "hydrostatic_bulk_modulus_GPa": 18.6}, "structure": {"cell": {"a": 7.337, "b": 8.698, "c": 11.028, "alpha": 95.07, "beta": 102.85, "gamma": 112.11}, "sites": [["N", "2i", 0.127, 0.2812, 0.994], ["N", "2i", 0.2772, 0.5604, 0.0555], ["H", "2i", -0.0084, 0.312, 0.2058], ["H", "2i", 0.0677, 0.4636, 0.4196], ["H", "2i", 0.0963, 0.1387, 0.7437], ["H", "2i", 0.2493, 0.3401, 0.2643], ["H", "2i", 0.2154, 0.0852, 0.4226], ["H", "2i", 0.2391, 0.3252, 0.5982], ["H", "2i", 0.2292, 0.6837, 0.453], ["H", "2i", 0.3393, 0.5319, 0.4568], ["H", "2i", 0.3161, 0.9326, 1.002], ["H", "2i", 0.3264, 0.6761, 0.1119], ["H", "2i", 0.3553, 0.0151, 0.8831], ["H", "2i", 0.3533, 0.1019, 0.6546], ["H", "2i", 0.4105, 0.6347, 0.6684], ["H", "2i", 0.4477, 0.7691, 0.8847], ["Cd", "1a", 0, 0, 0], ["C", "2i", 0.1507, 0.3972, 0.2149], ["C", "2i", 0.1819, 0.4104, 0.0873], ["C", "2i", 0.1727, 0.2748, 0.7737], ["C", "2i", 0.1908, 0.3511, 0.8948], ["C", "2i", 0.2093, 0.5592, 0.4092], ["C", "2i", 0.2518, 0.38, 0.6936], ["C", "2i", 0.2869, 0.5282, 0.9329], ["C", "2i", 0.3399, 0.048, 0.4576], ["C", "2i", 0.3405, 0.9819, 0.2316], ["C", "2i", 0.3486, 0.5562, 0.733], ["C", "2i", 0.3697, 0.6335, 0.8539], ["C", "2i", 0.4152, 0.0562, 0.5861], ["C", "2i", 0.424, 0.9916, 0.3705], ["O", "2i", 0.2156, 0.0477, 0.2005], ["O", "2i", 0.2009, 0.5608, 0.2803], ["O", "2i", 0.2478, 0.9524, 0.9206], ["O", "2i", 0.402, 0.9096, 0.154]], "relaxed_in": "r²SCAN+rVV10", "starting_structure": "a measured one from the Crystallography Open Database"}, "ground_state": {"method": "r²SCAN+rVV10", "program": "dft", "energy_above_hull_meV_per_atom": 161, "band_gap_eV": 2.93, "magnetic_order": "none"}, "notes_on_the_results": {"notes": ["With 2% less and more volume (steps of 0.02 in ln V), and the shape and atoms relaxed, the pressure changes by +0.40 and −0.35 GPa, which is a bulk modulus of 18.6 GPa. Each 1% of volume changes a by 0.61%, b by 0.18% and c by 0.19%, and the angles too.", "The r²SCAN+rVV10 gap changes by −44 meV when squeezed and by +46 meV when stretched, so dE/d ln V is 2.26 eV and dE/dP is −121.3 meV per GPa.", "The least direct gap changes by −46 meV when squeezed and by +47 meV when stretched, so its dE/d ln V is 2.33 eV and its dE/dP is −125.0 meV per GPa."]}, "run_times": {"this_property": ["r²SCAN+rVV10 relaxation in a fixed cell, 9 runs (67 atoms, 60 k-points): from 36 s (1 step) to 2.5 min (10 steps) on 16 vCPUs, summing to 14 min.", "r²SCAN+rVV10 single point with band energies, 3 runs (67 atoms, 18 k-points, bands at 38 k-points): 16 to 19 s each on 16 vCPUs (AMD EPYC), summing to 52 s.", "Together these used 4.0 vCPU-hours."]}}